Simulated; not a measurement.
{"material": "amorphous SiO₂/largely crystalline HfO₂ with an oxide layer of 50% Ra and 50% Yb", "family": "dipole layers between amorphous silica and largely crystalline hafnia", "design": {"dopant": "Yb", "codopant": "Ra", "share": 50}, "added_cations_1e14_per_cm2": {"Ra": 3.63, "Yb": 3.63}, "method": "Learned potentials made this structure. NEP89 quenched the two films, and PET-MAD relaxed them, and then, with every mass set to 25 u, melted the middle of the stack at 5000 K, held it at 3200 K for 4.5 ps, cooled it to 1400 K in 9 ps and then to 100 K, and relaxed it. r²SCAN in VASP at 420 eV (PAW, Γ point, dipole correction) then relaxed it for up to 12 steps, towards 0.12 eV/Å. Atoms tagged 0 stayed where the potentials put them, and those tagged 2 moved as one body. A threshold shift is the vacuum step of a blank, which is the same stack with a layer of HfO₂, less this stack's. The learned potential is poor for open 4f shells, so it melted Lu in place of Yb, and only the DFT relaxation tells the two apart. There Yb is trivalent, with its 4f electrons held in the core, so their levels are left out of the gap. Our DFT code has no PAW file of Eu, Gd or Yb with 4f in the core, so VASP calculated these cells. The undoped ones are our DFT code's.", "check_against_measurements": "This method missed its check: for six elements, differences between mean shifts were 0.32 V off, where 0.25 was allowed and predicting no change gives 0.44. That supports a large change's direction, and not its size. The other quantities are unchecked. No measured shift was compared for Ra. No measured shift was compared for Yb.", "limits": "There is no silicon channel, gate metal or fixed charge, and the layer was put at the interface by hand. The potentials have no explicit long-range electrostatics. PET-MAD's energies favour large dipoles more than r²SCAN's do, so it probably exaggerates differences between layers. The slab's free faces can set its gap. The melt's height is fixed by an assumed volume for each oxide, which the added thickness mostly repeats.", "note": "This is one small glass. Its step scatters from glass to glass by 0.6 to 1.2 V, depending on the layer, so only the mean of many is a prediction. A state's shares are of its weight inside VASP's PAW spheres, and another division would give other shares.", "zero_of_the_shifts": "The blank only adds HfO₂ to HfO₂, which should shift nothing, yet its vacuum step lies 0.26 ± 0.05 V from that of the stack with no layer, for an unknown cause. So the zero of these shifts is unsure by about that much, and those from the blank were mostly more negative than the measured ones.", "threshold_shift_of_all_cells_V": {"mean": -0.791, "standard_error": 0.085, "cells": 128, "mean_from_the_stack_with_no_layer": -0.526}, "r2SCAN": {"vacuum_step_hafnia_less_silica_eV": -0.232, "slab_gap_eV": 3.916, "highest_filled_state_shares": {"O": 0.92, "Si": 0.0, "Hf": 0.07, "Yb": 0.0, "Ra": 0.0}, "lowest_empty_state_shares": {"O": 0.38, "Si": 0.2, "Hf": 0.29, "Yb": 0.1, "Ra": 0.02}, "threshold_shift_V": -1.327, "largest_force_left_eV_per_angstrom": 0.924, "dopants": {"Ra": {"effective_coordination_number": 6.45, "oxygen_bond_angstrom": 2.835, "share_of_its_oxygens_on_Si": 0.17, "share_of_its_oxygens_on_Hf": 0.96}, "Yb": {"effective_coordination_number": 5.11, "oxygen_bond_angstrom": 2.193, "share_of_its_oxygens_on_Si": 0.53, "share_of_its_oxygens_on_Hf": 0.74}}, "Si_O_Si_bridges": 40, "oxygens_on_one_Si": 16, "O_O_bonds": 0}, "structure_from_the_learned_potentials": {"cell_angstrom": [10.5, 10.5, 30.0], "elements": "O O Si O O O O Si Si O O Si O O O Si O O Si Si Si O O Si O O O Si O O Si Si O O O O O Si Si O O O Si Si O O Si O O Si O O O O O O O O O Si O Si Si O O O O Si Si O O Si O Hf O Hf O Hf Hf O O Hf Hf O O O O Hf O O O O O O O Hf O Hf O Hf O Hf O O Hf O O Hf O O O Hf O Hf O O O O O Hf O O O Hf O O O O Hf Hf O Hf Hf Hf O O O Hf O O O O O Hf Yb O Yb Ra O O O Ra Yb O O Yb Ra O O O O Ra", "tags": "011101000101001110010010000011001100010010101110111010100001101011110111112211121121222211222112111112122111222222221111121112121221121222211222111111111111111111", "positions_angstrom": [[2.293, 9.936, 7.407], [7.64, 0.769, 10.532], [8.139, 7.879, 13.623], [2.548, 5.702, 10.82], [10.026, 10.475, 7.612], [8.907, 4.927, 11.249], [7.614, 9.796, 6.303], [3.198, 8.731, 6.812], [0.568, 2.601, 8.88], [4.635, 9.097, 12.792], [9.346, 1.275, 5.515], [4.74, 8.973, 11.189], [1.461, 1.271, 8.888], [9.196, 4.045, 5.646], [2.446, 3.521, 13.177], [6.55, 6.737, 9.85], [2.251, 6.39, 15.91], [6.15, 9.936, 8.459], [1.002, 10.329, 8.306], [9.346, 3.964, 12.505], [3.392, 6.002, 7.689], [3.493, 7.612, 7.965], [8.88, 7.365, 12.212], [0.441, 7.893, 6.012], [5.853, 1.203, 6.497], [0.282, 7.858, 7.654], [1.754, 5.787, 7.755], [6.083, 5.442, 6.954], [8.14, 7.017, 9.801], [5.086, 0.01, 10.677], [0.398, 6.431, 8.464], [9.341, 2.633, 6.436], [6.161, 5.559, 10.893], [3.849, 3.35, 11.016], [2.081, 8.043, 5.74], [0.166, 2.857, 7.338], [4.703, 9.292, 6.331], [2.97, 4.338, 10.019], [6.062, 10.117, 6.842], [10.09, 9.16, 5.431], [4.488, 1.834, 13.514], [6.029, 2.026, 8.958], [6.976, 4.402, 17.603], [9.2, 10.286, 6.207], [1.054, 9.442, 9.68], [1.52, 3.714, 9.587], [0.924, 9.697, 11.286], [9.614, 5.577, 7.868], [9.974, 10.484, 11.383], [3.896, 3.138, 12.652], [9.748, 2.232, 9.75], [6.267, 6.156, 8.397], [7.528, 9.341, 13.696], [4.55, 5.86, 6.487], [1.956, 10.388, 12.292], [10.116, 6.56, 5.5], [7.469, 5.895, 6.181], [5.995, 3.833, 6.958], [8.076, 2.392, 7.415], [6.252, 0.559, 9.667], [2.647, 6.75, 13.209], [9.087, 5.544, 6.292], [9.141, 1.299, 10.936], [3.85, 4.76, 8.658], [1.057, 8.098, 11.877], [6.303, 5.482, 18.573], [5.89, 8.069, 10.477], [2.377, 7.104, 11.615], [6.465, 2.39, 7.44], [9.208, 2.391, 12.181], [0.134, 6.543, 10.057], [9.209, 6.515, 10.876], [4.866, 0.166, 18.899], [8.223, 2.95, 20.49], [4.7, 0.495, 22.56], [8.192, 1.757, 24.138], [3.916, 8.386, 17.989], [1.136, 0.332, 20.35], [4.788, 4.846, 19.958], [6.438, 2.908, 24.567], [2.881, 4.507, 20.864], [1.931, 4.894, 17.337], [9.938, 4.343, 23.036], [7.887, 3.342, 18.493], [4.699, 5.745, 22.554], [9.945, 0.467, 24.513], [1.188, 0.501, 22.555], [4.694, 7.005, 24.136], [9.833, 4.244, 20.907], [10.186, 1.844, 20.12], [9.948, 8.158, 24.566], [8.195, 8.473, 22.752], [4.697, 8.472, 22.747], [8.22, 0.477, 18.224], [9.152, 7.428, 14.778], [4.693, 1.757, 24.139], [3.186, 4.053, 15.685], [5.354, 8.634, 19.439], [4.901, 2.812, 19.519], [4.342, 1.195, 20.541], [7.865, 5.196, 16.571], [1.19, 1.758, 24.137], [0.056, 4.72, 13.259], [1.189, 3.225, 22.746], [1.191, 7.008, 24.132], [0.496, 4.472, 15.801], [1.607, 9.799, 15.634], [8.072, 10.176, 20.014], [6.448, 0.467, 24.51], [4.692, 3.219, 22.744], [2.941, 5.715, 24.498], [9.945, 9.595, 23.039], [8.188, 5.751, 22.555], [2.94, 4.338, 23.033], [8.189, 3.224, 22.748], [1.183, 5.748, 22.552], [3.603, 5.288, 18.354], [4.846, 6.922, 20.216], [6.327, 9.574, 20.981], [1.892, 5.042, 14.345], [2.447, 1.901, 20.481], [2.942, 8.155, 24.564], [6.062, 1.147, 15.834], [6.542, 5.196, 12.733], [7.264, 8.554, 18.916], [6.443, 5.716, 24.512], [1.423, 3.077, 18.174], [6.442, 8.157, 24.569], [4.528, 2.525, 15.558], [6.448, 9.591, 23.041], [8.2, 0.5, 22.557], [1.155, 3.582, 20.061], [3.033, 9.963, 16.974], [6.441, 4.342, 23.038], [3.435, 1.389, 16.638], [9.94, 2.909, 24.566], [2.942, 0.466, 24.506], [8.194, 7.005, 24.14], [2.941, 2.907, 24.564], [9.929, 9.592, 20.771], [6.716, 4.285, 20.909], [1.194, 8.475, 22.742], [9.938, 5.717, 24.508], [2.945, 9.591, 23.039], [5.756, 10.338, 14.14], [3.381, 8.135, 10.853], [9.25, 5.414, 15.111], [8.554, 6.491, 20.008], [1.506, 10.277, 18.479], [4.227, 9.344, 15.344], [2.981, 9.868, 20.892], [10.448, 1.304, 16.873], [2.551, 9.072, 13.86], [0.81, 5.444, 18.968], [6.797, 6.821, 13.75], [6.339, 1.54, 18.003], [4.886, 6.718, 16.188], [6.999, 1.417, 20.317], [4.956, 4.258, 13.327], [8.1, 4.224, 13.582], [5.834, 3.51, 16.856], [2.21, 7.22, 20.195]]}, "structure_after_r2SCAN": {"cell_angstrom": [10.5, 10.5, 30.0], "elements": "O O Si O O O O Si Si O O Si O O O Si O O Si Si Si O O Si O O O Si O O Si Si O O O O O Si Si O O O Si Si O O Si O O Si O O O O O O O O O Si O Si Si O O O O Si Si O O Si O Hf O Hf O Hf Hf O O Hf Hf O O O O Hf O O O O O O O Hf O Hf O Hf O Hf O O Hf O O Hf O O O Hf O Hf O O O O O Hf O O O Hf O O O O Hf Hf O Hf Hf Hf O O O Hf O O O O O Hf Yb O Yb Ra O O O Ra Yb O O Yb Ra O O O O Ra", "tags": "011101000101001110010010000011001100010010101110111010100001101011110111112211121121222211222112111112122111222222221111121112121221121222211222111111111111111111", "positions_angstrom": [[2.293, 9.936, 7.407], [7.648, 0.8, 10.544], [8.209, 8.037, 13.524], [2.563, 5.722, 10.824], [10.026, 10.475, 7.612], [8.793, 5.034, 11.348], [7.614, 9.796, 6.303], [3.198, 8.731, 6.812], [0.568, 2.601, 8.88], [4.702, 9.132, 12.763], [9.346, 1.275, 5.515], [4.776, 9.003, 11.171], [1.461, 1.271, 8.888], [9.196, 4.045, 5.646], [2.856, 3.332, 13.328], [6.564, 6.773, 9.844], [1.347, 6.359, 15.595], [6.15, 9.936, 8.459], [1.002, 10.329, 8.306], [9.505, 4.064, 12.529], [3.392, 6.002, 7.689], [3.493, 7.612, 7.965], [8.915, 7.544, 12.082], [0.441, 7.893, 6.012], [5.853, 1.203, 6.497], [0.282, 7.858, 7.654], [1.754, 5.787, 7.755], [6.083, 5.442, 6.954], [8.157, 7.038, 9.731], [5.064, 0.042, 10.632], [0.398, 6.431, 8.464], [9.341, 2.633, 6.436], [6.203, 5.667, 10.964], [3.882, 3.361, 10.9], [2.081, 8.043, 5.74], [0.166, 2.857, 7.338], [4.703, 9.292, 6.331], [2.955, 4.367, 10.002], [6.062, 10.117, 6.842], [10.09, 9.16, 5.431], [4.829, 1.746, 13.164], [6.029, 2.026, 8.958], [7.093, 4.798, 17.27], [9.2, 10.286, 6.207], [1.016, 9.432, 9.663], [1.514, 3.726, 9.572], [0.942, 9.726, 11.268], [9.614, 5.577, 7.868], [10.008, 10.558, 11.378], [4.174, 3.064, 12.47], [9.742, 2.262, 9.743], [6.267, 6.156, 8.397], [7.548, 9.484, 13.523], [4.55, 5.86, 6.487], [1.992, 10.472, 12.209], [10.116, 6.56, 5.5], [7.469, 5.895, 6.181], [5.995, 3.833, 6.958], [8.076, 2.392, 7.415], [6.263, 0.565, 9.671], [2.794, 6.784, 13.187], [9.087, 5.544, 6.292], [9.141, 1.356, 10.955], [3.85, 4.76, 8.658], [1.122, 8.135, 11.861], [6.19, 5.795, 18.16], [5.933, 8.138, 10.42], [2.454, 7.146, 11.624], [6.465, 2.39, 7.44], [9.205, 2.498, 12.172], [0.136, 6.516, 10.054], [9.202, 6.589, 10.843], [4.749, 0.572, 18.516], [8.128, 3.344, 20.243], [4.578, 0.951, 22.239], [8.07, 2.213, 23.818], [3.786, 8.765, 17.787], [1.048, 0.766, 20.038], [4.687, 5.219, 19.603], [6.316, 3.364, 24.246], [2.79, 4.907, 20.562], [1.88, 4.896, 17.111], [9.816, 4.798, 22.715], [7.816, 3.699, 18.258], [4.577, 6.2, 22.233], [9.823, 0.922, 24.192], [1.066, 0.956, 22.234], [4.572, 7.46, 23.815], [9.711, 4.67, 20.627], [10.089, 2.257, 19.935], [9.825, 8.613, 24.245], [8.073, 8.929, 22.431], [4.575, 8.927, 22.426], [8.141, 0.827, 17.944], [9.328, 7.729, 14.608], [4.571, 2.213, 23.818], [3.484, 4.617, 15.515], [5.199, 9.025, 19.238], [4.814, 3.184, 19.166], [4.269, 1.572, 20.214], [8.226, 5.67, 16.569], [1.067, 2.213, 23.816], [0.38, 4.791, 12.882], [1.067, 3.68, 22.425], [1.069, 7.464, 23.811], [0.7, 4.018, 15.453], [1.671, 10.12, 15.483], [7.956, 10.565, 19.712], [6.326, 0.922, 24.189], [4.57, 3.674, 22.423], [2.819, 6.171, 24.177], [9.823, 10.05, 22.718], [8.066, 6.206, 22.234], [2.818, 4.794, 22.712], [8.067, 3.679, 22.427], [1.061, 6.204, 22.231], [3.469, 5.643, 18.055], [4.785, 7.264, 19.889], [6.134, 10.099, 20.681], [2.013, 4.99, 14.138], [2.39, 2.282, 20.287], [2.82, 8.611, 24.243], [6.006, 1.449, 15.62], [6.853, 5.245, 12.739], [7.094, 8.948, 18.691], [6.32, 6.171, 24.191], [1.4, 3.238, 18.056], [6.32, 8.612, 24.248], [4.622, 2.87, 15.164], [6.326, 10.046, 22.72], [8.078, 0.955, 22.236], [1.038, 3.943, 19.875], [3.076, 10.448, 16.839], [6.318, 4.798, 22.717], [3.428, 1.852, 16.239], [9.818, 3.364, 24.245], [2.82, 0.921, 24.185], [8.072, 7.46, 23.819], [2.819, 3.362, 24.243], [9.836, 10.014, 20.448], [6.586, 4.681, 20.596], [1.072, 8.93, 22.421], [9.816, 6.172, 24.187], [2.823, 10.046, 22.718], [5.81, 10.53, 14.042], [3.429, 8.157, 10.808], [9.792, 5.792, 15.226], [8.417, 6.82, 19.584], [1.509, 10.706, 18.209], [4.22, 9.63, 15.227], [2.907, 10.247, 20.579], [10.386, 1.558, 16.399], [2.575, 9.24, 13.837], [0.717, 5.632, 18.605], [6.936, 6.908, 13.689], [6.321, 1.979, 17.712], [4.804, 6.968, 16.049], [6.906, 1.822, 19.983], [5.263, 4.172, 13.161], [8.47, 4.432, 13.757], [6.091, 3.916, 16.314], [2.022, 7.6, 19.822]]}, "run_times": ["melt and quench of 2 cells with the learned potential PET-MAD, 64 runs (162 atoms): 2,057 to 6,083 s each on 4 vCPUs (AMD EPYC, Intel Xeon).", "r²SCAN relaxation in VASP, 128 runs (162 atoms): 1,213 to 7,098 s each on 16 vCPUs (AMD EPYC, Intel Xeon).", "HSE06 single point in VASP, 4 runs (162 atoms): 1,849 to 2,240 s each on 16 vCPUs (AMD EPYC, Intel Xeon)."]}